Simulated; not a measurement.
{"formula": "NiCo5S8", "space_group": "F-43m", "property": "surface energy and work function", "of": {"face": "(1 1 0)", "termination": "half a plane of S, with half a plane of Co at 0.15 Å, half a plane of S at 0.28 Å and NiCo3S4 at 1.80 Å beneath it as cut"}, "method": {"name": "r²SCAN on a slab", "program": "dft", "known_error": "In our r²SCAN tests on four faces of Fe and Ni, work functions were 0.25 to 1.0 eV too low, and Fe's mean surface energy matched measurement; other magnets' are untested."}, "notes": ["The slab was started in the crystal's magnetic order, and no other was tried at the face.", "The surface stress is rough: in our test on one face of a metal, it went from 0.8 to 1.9 N/m with the mesh and the thickness.", "The moments are sizes, for each element's outermost atoms, however deep those lie. Each is within a sphere whose radius is about 0.4 of its atom's shortest bond, so a change in that bond at the face changes the value by that alone.", "The cut isn't flat, but goes round some atoms.", "The cut breaks 12.9 Co–S (2.25 Å) and 3.2 Ni–S (2.19 Å) bonds per nm², for the two new faces together.", "The slab is bare and stoichiometric. A learned potential (PET-OMat) chose its cut and starting positions, from which r²SCAN relaxed it. A reconstruction may have been missed, and no other thickness was tried.", "The remaining notes are on the crystal's structure and ground state.", "Without a U, r²SCAN can turn an insulating sulfide or selenide with moments into a metal, as r²SCAN did GaV₄S₈ in our tests, though most such metals had no gap in HSE06 either.", "r²SCAN can give a metal moments that are too large, or that the real one lacks, and can choose the wrong order."], "structure": {"cell": {"a": 9.374}, "sites": [["Ni", "4a", 0, 0, 0], ["Co", "4c", 0.25, 0.25, 0.25], ["Co", "16e", 0.6255, 0.6255, 0.6255], ["S", "16e", 0.3858, 0.3858, 0.3858], ["S", "16e", 0.865, 0.865, 0.865]], "relaxed_in": "r²SCAN", "starting_structure": "a calculated one from the Materials Project", "slab": {"atoms": 56, "thickness_A": 13.3, "surface_cell": {"a": 6.63, "b": 9.37, "gamma": 90.0}}}, "values": {"surface_energy_J_per_m2": 1.13, "work_function_eV": 5.52, "tensile_surface_stress_averaged_over_directions_N_per_m": 0.8, "outer_atoms_move_out_from_slab_middle_A": {"S": -0.08}, "moment_within_spheres_of_topmost_atoms_μB": {"Ni": 0.4, "Co": 0.17}, "their_moment_within_spheres_in_the_crystal_μB": {"Ni": 0.69, "Co": 0.02}}, "ground_state": {"method": "r²SCAN", "program": "dft", "energy_above_hull_meV_per_atom": 7, "magnetic_order": "ferrimagnetic"}, "run_times": {"this_property": ["The learned potential PET-OMat, first guess at the structure, which DFT may not use (14 atoms): 13 s on 4 vCPUs (AMD EPYC).", "The learned potential PET-OMat, screening and relaxations of candidate slabs, 4 runs: from 54 s (at most 96 atoms, 1 face) to 5.8 min (at most 96 atoms, 7 faces) on 16 vCPUs (AMD EPYC), summing to 11 min.", "r²SCAN relaxation in a fixed cell, 4 runs (spin-polarised, cell with vacuum): from 49 s (28 atoms, 36 k-points, 5 steps) to 7.2 min (56 atoms, 24 k-points, 6 steps) on 16 vCPUs (AMD EPYC), summing to 16 min.", "r²SCAN single point, 8 runs (spin-polarised): from 52 s (28 atoms, 81 k-points, cell with vacuum) to 6.9 min (28 atoms, 540 k-points) on 16 vCPUs, summing to 32 min.", "Together these used 16 vCPU-hours.", "These runs were for 4 cuts of its faces together."]}}